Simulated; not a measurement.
{"formula": "Ba2InMoO6", "space_group": "R-3m", "property": "effective masses", "method": {"name": "r²SCAN+U without spin–orbit coupling or phonons, as the bare bands' conductivity masses, averaged over each edge's carriers at 300 K", "program": "The DFT code and BoltzTraP2 26.3.1"}, "notes": ["A carrier's mass is the harmonic mean over directions.", "The distance to the next band is the least at one k-point, among the states within 0.1 eV of the edge.", "A density-of-states mass is that of one band with both spins which would hold as many carriers.", "Spin–orbit coupling on its heavy atoms can change the masses markedly.", "The moments are held in their order, which a real crystal may have lost at 300 K. Another order, even of nearly the same energy, can halve or double a heavy mass.", "These masses can depend strongly on the U, and with the same U two codes differed by a quarter in one of our tests. Real carriers in such a crystal may hop as small polarons, which are left out.", "Coordinates of k are in the reciprocal axes of the conventional cell.", "The remaining notes are on the crystal's structure and ground state.", "The gap in r²SCAN+U may be too narrow, but a U on Mo or W can also open a gap in a crystal that is really a metal.", "r²SCAN+U can choose the wrong magnetic order, or give one to a crystal that really has none.", "A U can give moments to a compound with one d electron that really has none, as it does the metal SrVO₃, and VO₂, whose ions really pair."], "caution": "Some of these results are doubtful; see the notes after them.", "values": {"electron_mass_mₑ": 7.9, "electron_masses_by_direction_mₑ": {"in the ab plane": 7.0, "along c": 11}, "electron_density_of_states_mass_mₑ": 6.3, "effective_density_of_conduction_states_at_300_K_per_cm3": 4e+20, "conduction_bottom_at": "zone-boundary point k = (0, 0.5, 1)", "distance_to_the_next_conduction_band_of_its_spin_eV": 0.0, "distance_to_the_conduction_bottom_of_the_other_spin_eV": 0.52, "hole_mass_mₑ": 5.5, "hole_masses_by_direction_mₑ": {"in the ab plane": 3.8, "along c": 36}, "hole_density_of_states_mass_mₑ": 5.8, "effective_density_of_valence_states_at_300_K_per_cm3": 3.5e+20, "valence_top_at": "near k = (0.33, 0.33, 0)", "distance_to_the_next_valence_band_of_its_spin_eV": 0.39, "distance_to_the_valence_top_of_the_other_spin_eV": 1.93}, "structure": {"cell": {"a": 5.946, "c": 29.203}, "sites": [["Ba", "6c", 0, 0, 0.1303], ["Ba", "6c", 0, 0, 0.2816], ["In", "6c", 0, 0, 0.4054], ["Mo", "3a", 0, 0, 0], ["Mo", "3b", 0, 0, 0.5], ["O", "18h", 0.1551, 0.8449, 0.4597], ["O", "18h", 0.1566, 0.8434, 0.0382]], "relaxed_in": "r²SCAN+U (U = 2.7 eV on Mo)", "starting_structure": "a calculated one from the Alexandria database"}, "ground_state": {"method": "r²SCAN+U", "program": "dft", "energy_above_hull_meV_per_atom": 73, "magnetic_order": "ferromagnetic"}, "notes_on_the_results": {"on_the_method": {"known_error": "We have no test on magnets or on bands as narrow as its electrons' and holes', whose masses depend strongly on the functional and the U, and whose real carriers often hop as small polarons."}}, "run_times": {"this_property": ["r²SCAN+U single point with band energies, 5 runs (20 atoms, 256 k-points, spin-polarised): from 17 s (bands at 1 k-point) to 77 s (bands at 320 k-points) on 16 vCPUs (AMD EPYC), summing to 3.6 min.", "BoltzTraP2, band interpolation and Boltzmann transport (20 atoms, 6 bands, 139 irreducible k-points): 4 s on 4 vCPUs (Intel Xeon).", "Together these used 58 vCPU-minutes."]}}